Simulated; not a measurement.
{"formula": "Sc3AlO6", "space_group": "R-3", "property": "core-level binding energy in X-ray photoemission", "of": {"line": "O 1s"}, "method": {"name": "HSE06 without the valence electrons' spin–orbit coupling, with a core electron taken out of one atom in a supercell of 40 atoms, and the valence electrons relaxed (ΔSCF)", "program": "dft", "known_error": "In our tests without moments, this calculation in HSE06 missed 25 measured lines of B to Ti by 0.45 eV on average, mostly on the low side."}, "notes": ["The hole leaves the supercell charged. The DFT code adds 0.68 eV for its periodic images, with the electrons' permittivity of 4.0 that it gives in r²SCAN.", "Counted from the valence band's top, an energy tells as much of that top as of the atom's charge, and a spectrum that is counted from the Fermi level would lie higher.", "The sites of O are numbered as the structure lists them, and a value without a site is the mean over its atoms.", "The energies are the calculation's own, with no measured line to set their scale. In the supercell, the DFT code's search for a lower state of the electrons was off. Satellites, vibrations and surfaces are left out.", "The remaining notes are on the crystal's structure and ground state.", "The gap in r²SCAN is typically 20 to 30% too narrow, by our tests."], "values": {"binding_energy_from_the_valence_band_top_eV": 526.27, "binding_energy_from_the_valence_band_top_by_site_eV": {"O1": 526.3, "O2": 526.24}, "counted_from": "the valence band's top"}, "structure": {"cell": {"a": 8.681, "c": 10.098}, "sites": [["Sc", "18f", 0.0423, 0.2679, 0.205], ["Al", "3a", 0, 0, 0], ["Al", "3b", 0, 0, 0.5], ["O", "18f", 0.0269, 0.1846, 0.8843], ["O", "18f", 0.0263, 0.202, 0.4011]], "relaxed_in": "r²SCAN", "starting_structure": "a calculated one from the Alexandria database"}, "ground_state": {"method": "r²SCAN", "program": "dft", "energy_above_hull_meV_per_atom": 0, "magnetic_order": "none"}, "notes_on_the_results": {"notes": ["The same calculation in plain r²SCAN gives a mean of 527.70 eV. Part of that difference is the core's own, and alike in all of the element's crystals."]}, "run_times": {"this_property": ["HSE06 single point (20 atoms, 16 k-points): 7 s on 16 vCPUs (AMD EPYC).", "r²SCAN DFPT permittivity and Born charges with their ground state (20 atoms, 54 k-points, 54-point k-mesh for the density and further k-points of its own for the field's response): 7 s on 16 vCPUs (AMD EPYC).", "pydefect, image-charge correction: 1 s on 4 vCPUs (Intel Xeon).", "HSE06 ΔSCF core-level binding energy from a ground state and a spin-polarised core-hole run, 2 runs (40 atoms, 2×2×2 k-mesh): 4.5 to 4.6 min each on 16 vCPUs (AMD EPYC).", "r²SCAN single point (20 atoms, 16 k-points): 4 s on 4 vCPUs (AMD EPYC).", "r²SCAN ΔSCF core-level binding energy from a ground state and a spin-polarised core-hole run, 2 runs (40 atoms, 2×2×2 k-mesh): 16 to 17 s each on 16 vCPUs (AMD EPYC).", "Together these used 2.6 vCPU-hours."]}}